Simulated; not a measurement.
{"formula": "GdRh", "space_group": "Pm-3m", "property": "magnetic moments under pressure", "method": {"name": "r²SCAN, from cells of slightly less and more volume with the shape and atoms relaxed, at 0 K", "program": "dft", "known_error": "In our tests of r²SCAN on three strongly magnetic metals, the net moment's fall with pressure was within 12% of the measured one in two of them, but three times too small in YFe₂, and in 29 crystals whose d ln m/d ln V was 1 or more, another meta-GGA found no magnetic order in half, and typically differed by a factor of two in the rest."}, "notes": ["The remaining notes are on the crystal's structure and ground state.", "r²SCAN can give a metal moments that are too large, or that the real one lacks, and can choose the wrong order."], "caution": "The crystal's structure or ground state is in some doubt; see the notes after the results.", "values": {"log_moment_slope_with_log_volume": 0.27, "hydrostatic_bulk_modulus_GPa": 109}, "structure": {"cell": {"a": 3.447}, "sites": [["Gd", "1a", 0, 0, 0], ["Rh", "1b", 0.5, 0.5, 0.5]], "relaxed_in": "r²SCAN", "starting_structure": "a measured one from the Crystallography Open Database"}, "ground_state": {"method": "r²SCAN", "program": "dft", "energy_above_hull_meV_per_atom": 0, "magnetic_order": "ferromagnetic"}, "notes_on_the_results": {"notes": ["With 2% less and more volume (steps of 0.02 in ln V), and the shape and atoms relaxed, in the same magnetic order, the pressure changes by +2.28 and −2.08 GPa, which is a bulk modulus of 109 GPa.", "The integral of the spin density's size, which is 3.83 μB per atom, changes by −0.53% when squeezed and by +0.57% when stretched, so d ln m/d ln V is 0.27. The net moment changes by +0.010 and −0.010 μB per formula unit.", "The remaining notes are on the crystal's structure and ground state.", "Learned potentials relaxed some other structures of this formula and put them higher, and DFT didn't calculate them, so one may still be lower."]}, "run_times": {"this_property": ["r²SCAN relaxation in a fixed cell, 3 runs (2 atoms, 5,324 k-points, spin-polarised, 1 step): 16 to 20 s each on 4 vCPUs (AMD EPYC), summing to 53 s."]}}